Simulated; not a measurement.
{"formula": "Y3IrO6", "space_group": "R-3", "property": "point defect", "of": {"defect": "N on O's site", "site": ["O", "18f", 0.0305, 0.197, 0.8939]}, "method": {"name": "HSE06 supercell at one k-point, with the atoms held where r²SCAN left them after a search in PBEsol, and corrected for its size", "program": "VASP 6.6.1, with our DFT code for the band gap and the permittivities, and pydefect 0.10.1 for the correction", "known_error": "Only two deep acceptors' levels were checked, which were 0.06 and 0.13 eV deeper than measured; it binds localised holes less deeply than our study in r²SCAN, by up to 2 eV in the widest gaps."}, "notes": ["Charges from +1 to −1 were calculated, in a supercell of 60 atoms whose images lie 9.7 Å apart. There, at one mean-value k-point, away from Γ, VASP relaxed eleven defect structures with PBEsol, and then, with r²SCAN, the best at each charge that the defect held. A relaxation stops, often at its first step in the second functional, once it is predicted to gain under 4 meV more in the first or 8 meV in the second, and that gain is counted. One that runs out of steps may have up to 50 meV left. The size correction (after Kumagai and Oba) uses a static permittivity of 13.2 to 13.6 by axis. Of two sites it is on the one that is lowest at a charge of −1, by 0.52 eV in PBEsol. Its other charges were started only there, and on another site its levels may differ.", "Only the nearest neighbours are listed, so longer bonds may be left out.", "In such a compound of Ir, HSE06's gap may be too wide as well as too narrow, and the levels' depths err with it.", "The remaining notes are on the crystal's structure and ground state.", "In our tests on compounds of Rh, Ir, Pd, Pt or Au with oxygen or a halogen, the gap in r²SCAN was typically 30 to 50% narrower than HSE06's, which may itself be too wide.", "With spin–orbit coupling a gap in r²SCAN is usually too narrow, so it needn't be nearer the real one than the gap without."], "structure": {"cell": {"a": 9.669, "c": 9.996}, "sites": [["Y", "18f", 0.0464, 0.267, 0.1865], ["Ir", "3a", 0, 0, 0], ["Ir", "3b", 0, 0, 0.5], ["O", "18f", 0.0305, 0.197, 0.8939], ["O", "18f", 0.0366, 0.2094, 0.4017]], "relaxed_in": "r²SCAN", "starting_structure": "a calculated one from the Alexandria database"}, "values": {"host_band_gap_eV": 3.85, "stable_charges": [0, -1], "further_charges_may_be_stable": true, "transition_levels": [{"charges": "0/-1", "above_valence_band_eV": 0.67, "below_conduction_band_eV": 3.18}]}, "ground_state": {"method": "r²SCAN", "program": "our DFT code", "energy_above_hull_meV_per_atom": 78, "magnetic_order": "none"}, "notes_on_the_results": {"notes": ["VASP then ran HSE06 on two of the defect's structures and on the perfect cell, with the atoms held. Those are the states that were stable in r²SCAN or might become so, and the hybrid hasn't tested any other charge. The valence-band top is the perfect cell's highest level, moved by r²SCAN's step from its k-point to the true top, and the gap of 3.9 eV is HSE06's by our DFT code. These values leave out spin–orbit coupling, which narrows the ground state's gap by 0.21 eV.", "As the Fermi level rises through the gap, the defect's charge goes from 0 to −1. (0/−1) lies 0.67 eV above the valence-band top and 3.18 eV below the conduction-band bottom. No positive state was found to be stable in the gap (but no starting structure put a second hole into the first one's distortion).", "Counting from the valence-band top, the study from r²SCAN's energies, in the same gap, has (0/−1) at 0.94 eV. That study's energy at a charge of 0 isn't plain r²SCAN's, whose self-interaction tends to spread a carrier. The trapped hole's energy is taken from its orbital, as calculated in the same structure without that carrier.", "At a charge of −1, it has 1 Ir at 2.06 Å and 4 Y at 2.21 to 2.68 Å, where O had 1 Ir at 2.07 Å and 4 Y at 2.26 to 2.99 Å. At a charge of 0, with one unpaired electron and 76% of the atoms' spin on one Ir, it has 1 Ir at 2.06 Å and 4 Y at 2.21 to 2.66 Å, where O had 1 Ir at 2.07 Å and 4 Y at 2.26 to 2.99 Å.", "With self-interaction taken out, the study in r²SCAN traps a hole 0.94 eV from the valence-band top, at a charge of 0. Methods can differ by half an eV or more on such a carrier, even on one structure."]}, "run_times": {"this_property": ["Our DFT code, r²SCAN single point (20 atoms, 54 k-points): 11 s on 4 vCPUs (Intel Xeon 6975P-C).", "Our DFT code, HSE06 single point with band energies (20 atoms, 54 k-points, bands at 1 k-point): 72 s on 16 vCPUs (AMD EPYC).", "Our DFT code, r²SCAN single point with band energies (20 atoms, 81 k-points, bands at 4 k-points): 7 s on 4 vCPUs (AMD EPYC).", "Our DFT code, r²SCAN DFPT Γ-point phonons, permittivity and Born charges with their ground state (20 atoms, 54 k-points, further k-points of its own for the field's response): 2.7 min on 4 vCPUs (Intel Xeon 6975P-C).", "pydefect, finite-size charge corrections, 15 runs: 2 to 3 s each on 4 vCPUs (AMD EPYC), summing to 36 s.", "Its runs, timed or not, include those on the perfect crystal, and the semilocal search for the defect's structures."]}}